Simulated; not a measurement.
{"formula": "Na3Li2AlF9", "space_group": "P-3m1", "property": "relaxed structure and formation energy", "method": {"name": "r²SCAN", "program": "dft", "known_error": "On oxides and halides in our tests, it missed measured formation enthalpies by 0.07 eV per atom and volumes by 1% on average. Its competing phases and elements may have used any of our builds. Put on one zero, their energies agreed within 0.13 meV per atom in nine of ten, but about one magnetic run in fifty ended in another state."}, "notes": ["A learned potential took the relaxation's first steps, and DFT finished it. No distortion of lower symmetry was looked for, except any that an order of spins or orbitals brings, so the crystal may be unstable against one.", "The hull is built from a list of measured and predicted phases of these elements, in the same method. Most of those were relaxed by a learned potential and then loosely by DFT, which in a few left the potential's cell as it was.", "The states at the Fermi level are averaged over about 0.1 eV.", "A label such as Na1 counts that element's sites, in the structure's order.", "The formation energy is relative to bcc Na, bcc Li, fcc Al and F₂ molecules.", "Our list of phases has no other structure of this formula, so none was compared.", "r²SCAN can give a metal moments that are too large, or that the real one lacks, and can choose the wrong order."], "caution": "Some of these results are doubtful; see the notes after them.", "values": {"formation_energy_eV_per_atom": -3.047, "energy_above_hull_meV_per_atom": 71, "cohesive_energy_eV_per_atom": 4.24, "band_gap_eV": 0.0, "states_at_fermi_level_per_eV_per_atom": 0.15, "unenhanced_sommerfeld_coefficient_mJ_per_K2_per_mol_of_atoms": 0.36, "density_g_per_cm3": 2.93, "volume_Å3_per_atom": 10.59, "magnetic_order": "ferromagnetic", "kind_of_order_is_decided_in_this_method": false, "net_moment_μB_per_formula_unit": 1.0, "dimensions_of_bonding": 3, "is_polar": false, "nearest_neighbours_Å": {"Al–F": 1.79, "Li–F": 1.88, "Na–F": 2.61}, "neighbours": {"Na1": "12 F (6 at 2.61 and 6 at 2.73 Å) [NaF₁₂ cuboctahedron]", "Na2": "12 F (3 at 2.61, 6 at 2.62 and 3 at 2.76 Å) [NaF₁₂ cuboctahedron]", "Li": "6 F (3 at 1.88 and 3 at 1.97 Å) [LiF₆ octahedron, angles 83 to 92°]", "Al": "6 F at 1.79 Å [AlF₆ octahedron]", "F1": "2 Li at 1.97 Å (180° apart) and 4 Na at 2.61 Å", "F2": "1 Al at 1.79 Å, 1 Li at 1.88 Å and 4 Na (2 at 2.62, 1 at 2.73 and 1 at 2.76 Å)"}, "shortest_distances_of_other_pairs_Å": {"Na–Li": 3.14, "Na–Al": 3.26, "Li–Al": 3.67, "Na–Na": 3.69, "Li–Li": 3.94}, "lowest_mixture_of_other_formulas": [{"formula": "Na3AlF6", "space_group": "P2_1/c", "share_of_atoms": 0.667, "formation_energy_eV_per_atom": -3.403, "structure_is_from": "the Materials Project"}, {"formula": "LiF", "space_group": "Fm-3m", "share_of_atoms": 0.267, "formation_energy_eV_per_atom": -3.171, "structure_is_from": "the Materials Project"}, {"formula": "F2", "space_group": "C2/c", "share_of_atoms": 0.067, "formation_energy_eV_per_atom": -0.048, "structure_is_from": "the Materials Project"}], "energy_above_that_mixture_meV_per_atom": 71}, "structure": {"cell": {"a": 5.223, "c": 6.728}, "sites": [["Na", "1a", 0, 0, 0], ["Na", "2d", "1/3", "2/3", 0.3171], ["Li", "2d", "1/3", "2/3", 0.8113], ["Al", "1b", 0, 0, 0.5], ["F", "3e", 0.5, 0, 0], ["F", "6i", 0.1603, 0.8397, 0.6554]], "relaxed_in": "r²SCAN", "before_relaxation": {"source": "a calculated one from the Alexandria database", "space_group": "P-3m1", "cell": {"a": 5.354, "c": 6.813}, "sites": [["Na", "1a", 0, 0, 0], ["Na", "2d", "1/3", "2/3", 0.3011], ["Li", "2d", "1/3", "2/3", 0.8145], ["Al", "1b", 0, 0, 0.5], ["F", "3e", 0.5, 0, 0], ["F", "6i", 0.1586, 0.8414, 0.6557]]}}, "notes_on_the_results": {"notes": ["Through its 12 F, Na1 shares faces with 6 Na, 6 Li and 2 Al, and corners with 12 Na. Through its 12 F, Na2 shares faces with 6 Na, 5 Li and 3 Al, and corners with 12 Na. Through its 6 F, Li shares faces with 8 Na, and corners with 3 Li (Li–F–Li 180°) and 3 Al. Through its 6 F, Al shares faces with 8 Na, and corners with 6 Li.", "The magnetic order is undecided, since the lowest states are too close to rank with confidence.", "Its Fermi level lies about 0.3 eV below a gap of about 7.4 eV, with 1 hole between them for every 15 atoms. The crystal's carriers and moments are those of holes in its anions' p bands. A functional without exact exchange spreads such holes too far, and so can a hybrid on the same symmetric structure. A real crystal would probably trap them, on single anions or in bonds between two, and not be a magnetic metal."]}, "run_times": {"relaxation_and_ground_state": ["The learned potential PET-MAD, first guess at the structure, which DFT may not use (15 atoms): 13 s on 4 vCPUs (AMD EPYC).", "r²SCAN single point, 3 runs (15 atoms): from 6 s (144 k-points, light settings) to 13 s (72 k-points, spin-polarised) on 4 vCPUs (Intel Xeon), summing to 28 s.", "r²SCAN single point, 7 runs (spin-polarised): from 10 s (30 atoms, 400 k-points) to 20 s (15 atoms, 800 k-points) on 16 vCPUs, summing to 1.8 min.", "r²SCAN relaxation (15 atoms, 288 k-points, spin-polarised, 7 steps): 7 s on 16 vCPUs (AMD EPYC).", "r²SCAN single point with band energies, 2 runs (15 atoms, 800 k-points, spin-polarised): 6 s (bands at 8 k-points) and 18 s (bands at 208 k-points) on 16 vCPUs.", "Together these used 40 vCPU-minutes."]}}